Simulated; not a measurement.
{"formula": "Zr5Si3", "space_group": "P6_3/mcm", "property": "relaxed structure and ground state", "method": {"name": "vdW-DF3-opt2", "program": "VASP 6.6.1", "in_general": "The crystal is relaxed with density functional theory in VASP, a plane-wave PAW code, using vdW-DF3-opt2, a nonlocal van der Waals functional, with spin. DFT starts from a learned potential's guess (PET-MAD or PET-OMat) where that lies near the starting structure, and from the starting structure too where the guess goes far. A few collinear magnetic orders are tried wherever a moment survives, and the relaxation keeps the starting symmetry unless such an order lowers it. All this is at 0 K, for perfectly ordered crystals, without zero-point energy, spin–orbit coupling or a Hubbard U. VASP gives the energies, forces and stresses, and our own optimiser moves the atoms and the cell, with the stress corrected for the finite cutoff."}, "structure": {"cell": {"a": 7.969, "c": 5.54}, "sites": [["Zr", "4d", "1/3", "2/3", 0], ["Zr", "6g", 0.2529, 0, 0.25], ["Si", "6g", 0.6105, 0, 0.25]], "relaxed_in": "vdW-DF3-opt2", "starting_structure": "a measured one from the Crystallography Open Database", "before_relaxation": {"space_group": "P6_3/mcm", "cell": {"a": 7.886, "c": 5.558}, "sites": [["Zr", "4d", "1/3", "2/3", 0], ["Zr", "6g", 0.25, 0, 0.25], ["Si", "6g", 0.61, 0, 0.25]]}}, "values": {"volume_Å3_per_atom": 19.04, "density_g_per_cm3": 5.89, "formation_energy_eV_per_atom": -0.839, "band_gap_eV": 0.0, "magnetic_order": "none"}, "measured": ["Measured at an unlisted temperature: a = 7.886 Å and c = 5.558 Å (Monatshefte für Chemie 84, 677, 1953; COD 1540890). The relaxed volume is 1.8% larger. In the measured cell, the relaxed fractional coordinates put every atom within 0.03 Å of its measured place."], "notes_on_the_results": {"notes": ["Relaxed Zr₅Si₃: space group P6_3/mcm, 16 atoms in the primitive cell, 19.04 Å³ per atom, 5.89 g/cm³", "Neighbours: Zr1 has 8 Zr (2 at 2.77 and 6 at 3.33 Å) and 6 Si at 2.83 Å. Zr2 has 5 Si (2 at 2.73, 1 at 2.85 and 2 at 2.98 Å) and 10 Zr (4 at 3.33, 4 at 3.43 and 2 at 3.49 Å). Si has 9 Zr at 2.73 to 2.98 Å. The shortest Si–Si distance is 3.28 Å.", "Formation energy: −0.839 eV per atom, from hcp Zr (space group P6_3/mmc) and Si (space group Fd-3m).", "Magnetism: no moments. No lower state came from starting with parallel spins.", "Band gap (vdW-DF3-opt2): none, so it is a metal. The density of states at the Fermi level, averaged over about 0.1 eV, is 0.43 per eV per atom."]}, "run_times": {"this_calculation": ["VASP, vdW-DF3-opt2 single point, 4 runs (16 atoms): from 55 s (96 k-points, light settings) to 93 s (175 k-points) on 32 vCPUs, summing to 4.8 min.", "The learned potential PET-OMat, finite-difference Hessian to precondition DFT's relaxation, 2 runs (16 atoms): 9 to 12 s each on 4 vCPUs (Intel Xeon).", "VASP, vdW-DF3-opt2 relaxation, 2 runs (16 atoms): 4.2 min (96 k-points, 4 steps) and 4.8 min (175 k-points, 3 steps) on 32 vCPUs (AMD EPYC).", "VASP, vdW-DF3-opt2 single point with band energies (16 atoms, 175 k-points, bands at 68 k-points): 2.8 min on 32 vCPUs (Intel Xeon).", "Together these used 8.9 vCPU-hours."]}}